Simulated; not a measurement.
{"formula": "Ta14NbIr", "space_group": "Cmmm", "property": "electric field gradients and quadrupole couplings", "method": {"name": "r²SCAN", "program": "dft", "known_error": "These runs use's own PAW data, which differ from the ground state's."}, "notes": ["The gradients are for atoms at rest. Vzz is the tensor's principal value of largest size. A coupling is the size of eQVzz/h, for the isotope's tabulated quadrupole moment Q (Stone, IAEA, INDC(NDS)-0833, 2021). A site's number counts its element's sites in the structure's order.", "Spin–orbit coupling is left out, which can move the gradients at and beside Ta and Ir. In our tests it moved some heavy elements' by next to nothing, and Bi's in Bi₂Se₃ by over half."], "caution": "Some of these results are doubtful; see the notes after them.", "values": {"sites": {"Ta1": {"Vzz_1e21_V_per_m2": -2.47, "asymmetry": 0.09, "isotope": "181Ta", "quadrupole_coupling_size_MHz": 189, "highest_NQR_line_MHz": 40.5}, "Ta2": {"Vzz_1e21_V_per_m2": 3.13, "asymmetry": 0.31, "isotope": "181Ta", "quadrupole_coupling_size_MHz": 240, "highest_NQR_line_MHz": 51.0}, "Ta3": {"Vzz_1e21_V_per_m2": -3.41, "asymmetry": 0.0, "isotope": "181Ta", "quadrupole_coupling_size_MHz": 261, "highest_NQR_line_MHz": 56.0}, "Ta4": {"Vzz_1e21_V_per_m2": 3.75, "asymmetry": 0.13, "isotope": "181Ta", "quadrupole_coupling_size_MHz": 288, "highest_NQR_line_MHz": 61.6}, "Ta5": {"Vzz_1e21_V_per_m2": 11.7, "asymmetry": 0.01, "isotope": "181Ta", "quadrupole_coupling_size_MHz": 895, "highest_NQR_line_MHz": 192}, "Ta6": {"Vzz_1e21_V_per_m2": -3.64, "asymmetry": 0.68, "isotope": "181Ta", "quadrupole_coupling_size_MHz": 279, "highest_NQR_line_MHz": 56.8}, "Nb": {"Vzz_1e21_V_per_m2": 7.91, "asymmetry": 0.42, "isotope": "93Nb", "quadrupole_coupling_size_MHz": 61.2, "highest_NQR_line_MHz": 10.1}, "Ir": {"Vzz_1e21_V_per_m2": -3.35, "asymmetry": 0.69, "Vzz_axis": "along a", "isotope": "191Ir", "quadrupole_coupling_size_MHz": 66.1, "highest_NQR_line_MHz": 35.6}}}, "structure": {"cell": {"a": 6.558, "b": 9.298, "c": 9.279}, "sites": [["Ta", "2a", 0, 0, 0], ["Ta", "2b", 0.5, 0, 0], ["Ta", "4e", 0.25, 0.25, 0], ["Ta", "4f", 0.25, 0.25, 0.5], ["Ta", "8n", 0, 0.251, 0.2482], ["Ta", "8o", 0.2496, 0, 0.2559], ["Nb", "2c", 0.5, 0, 0.5], ["Ir", "2d", 0, 0, 0.5]], "relaxed_in": "r²SCAN", "starting_structure": "a calculated one from the Alexandria database"}, "ground_state": {"method": "r²SCAN", "program": "dft", "energy_above_hull_meV_per_atom": 16, "magnetic_order": "none"}, "notes_on_the_results": {"notes": ["At Ir, a coarser mesh of k-points changes the gradient by 9%.", "By Löwdin's projections in the DFT code, Ir's d orbitals hold 7.80 electrons, and dxy + dx²−y² − (dxz + dyz)/2 − dz² is 0.00, with z along the axis of Vzz. These counts move charge from anions to cations, so they compare only between sites with like neighbours, and to about 0.03 electron. A positive imbalance makes Vzz more positive, but uneven p orbitals, which aren't counted, often outweigh it.", "The gradient at Ir is less sure than the known error says.", "At Ta1, Ta2, Ta3, Ta4, Ta5, Ta6 and Nb, a coarser mesh of k-points may change the gradient by up to a quarter, or by 0.04 × 10²¹ V/m² where it is small."]}, "run_times": {"this_property": ["r²SCAN single point with electric field gradients (16 atoms, 847 k-points): 10 min on 4 vCPUs (Intel Xeon).", "r²SCAN single point with electric field gradients on a coarser k-mesh as a check (16 atoms, 360 k-points): 3.8 min on 4 vCPUs (Intel Xeon).", "r²SCAN single point (16 atoms, 800 k-points): 37 s on 16 vCPUs (AMD EPYC).", "Together these used 65 vCPU-minutes."]}}